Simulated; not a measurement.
{"subject": "Diffusion of one Cu adatom on bare β-Mo₂N(001)", "series": ["Adatoms on bare β-Mo₂N(001), in which the adatom changes", "Cu adatoms on bare faces of compounds and semiconductors, in which the substrate changes"], "substrate": "The cell has Mo₆₄N₃₂ and one adatom, in 12.01 × 12.01 Å at 90°, and is 21.9 Å high. The slab was cut from the bulk crystal, with 4 atomic layers. The lowest 2 are held at the bulk's places. The best arrangements from annealing with the learned potential PET-MAD-S were at most 0.01 eV lower in DFT. Its lattice constants are r²SCAN+rVV10's. In r²SCAN+rVV10 this slab is slightly lower with weak magnetic moments, which may be an artefact of the functional. The clean slab was relaxed in each semilocal method, also from one random shake, which found nothing lower by over 0.02 eV.", "method": {"rev-vdW-DF2": "Plane-wave PAW in the DFT code, with a cutoff of 510 eV (the middle of a smooth one), 3 × 3 k-points centred on Γ, Gaussian smearing of 0.15 eV extrapolated to zero, and a dipole correction. Sites and saddles were run without spin, unless a test of each found a lower magnetic state. Each site and saddle is converged to 0.03 eV/Å on DFT's own forces, and each saddle's DFT curvature along its path is negative or nearly zero, unless a doubt says otherwise. Forces had an SCF tolerance of 1e-6 eV an atom, which is looser than the default. Each energy had the default, and the program's search for lower electronic states. In a magnetic slab that search keeps the order of the slab's moments.", "r²SCAN+rVV10": "Converged in the same way in the same cell, with a cutoff of 510 eV. Its points began at rev-vdW-DF2's, and it had no search of its own for other sites or paths.", "RPBE": "Converged in the same way in the same cell, with a cutoff of 510 eV. rev-vdW-DF2's points didn't give its barriers, so it had a search of its own, from those paths.", "search": "The learned potential PET-MAD-S v1.6.0 and then PET-OMAD-S v1.0.0, corrected to this case's 33 rev-vdW-DF2 points, proposed the structures. From 9 unlike places it found 1 site and traced 4 paths between sites. Exchange with the surface's atoms isn't covered. Every energy here is DFT's, but which sites a saddle joins, and the stability of each point in other directions, rest on that corrected potential.", "left_out": "The energies have no zero-point or thermal part, and no spin–orbit coupling. The cell is neutral, and the surface has no defects but those named."}, "known_errors": ["Against 87 measured barriers on flat faces, mostly of metals, r²SCAN+rVV10's median error is 26% (0.08 eV), more often too high than too low, which misses our mark of 20%. Between cases that share an adatom or a substrate and differ by over 0.1 eV, it has the right order in 169 of 186 pairs, with a mean error of 47% of the mean difference. The measurements have errors too, and those of different laboratories sometimes differ severalfold. Only 9 of them aren't on metals (Ge(001), Si(001), TiO2(110), graphene), and there the median error is 31% (0.09 eV), or 26% in PBEsol.", "Against 26 measured adsorption energies of metal atoms, nearly all on metals, r²SCAN+rVV10's median error is 26% (0.53 eV; always guessing the measured median gives 15%), and it binds too strongly in 21. That misses our mark of 10%.", "A harder search from other starts, begun on another potential, was made for 19 random cases of this sort (4 slower ones, on the less symmetric faces above all, had not ended, and may do worse). It changed 1 of 18 barriers by over 0.03 eV (+0.12 eV), and 3 more had a value in only one of the searches. Rearranged structures are only met by chance, and it met one over 0.1 eV below the usual search's lowest in 4 of those cases. In one its lowest site was 0.1 eV (3%) lower.", "Thicker or wider slabs of this sort weren't tried with an adatom."], "meanings": "An adsorption energy is from the clean slab and the free atom, and is negative where the atom binds. A barrier for hopping is the highest saddle on the lowest route that was found from the adatom's lowest site to a copy of it, less that site's energy. A structure counts as rearranged, and not as a site, if an atom of the slab has left its place, or if the adatom lies over 2 Å below where it would touch the slab from above (by covalent radii).", "doubts": ["Some of these results are doubtful; see the notes after them."], "energies_eV": {"barrier for hopping, in the easiest direction": {"rev-vdW-DF2": 1.003, "r²SCAN+rVV10": 1.031, "RPBE": 0.836}, "barrier for hopping, in any other direction": {"rev-vdW-DF2": 1.058, "r²SCAN+rVV10": 1.077, "RPBE": 0.921}, "adsorption energy": {"rev-vdW-DF2": -3.284, "r²SCAN+rVV10": -3.538, "RPBE": -2.631}}, "agreement_between_methods": ["The barrier for hopping spans 0.195 eV among these 3 methods, or 20% of their mean size.", "The adsorption energy spans 0.907 eV among these 3 methods, or 29% of their mean size.", "In r²SCAN+rVV10 the saddle that is given here for another direction is the lower one, so there it gives the easiest direction's barrier.", "They agree on the sign of each energy that more than one of them gives."], "rates_per_second": {"about": "At 25, 100, 250 and 400 °C, for crossing one copy of that saddle from the site that its barrier counts from, by transition-state theory with no tunnelling or recrossing. Every method takes rev-vdW-DF2's prefactors, which treat the adatom alone, on a held slab, as a quantum harmonic oscillator. The prefactors haven't been checked against measurements, and an error of 0.1 eV in a barrier changes a rate 49-fold at 25 °C and 5.6-fold at 400 °C.", "hopping, in the easiest direction": {"prefactor": "1.1e13, 1.1e13, 1.1e13, 1.1e13 (from vibrations of 3.2, 3.8 and 3.9 THz at the site, and 0.8 and 5.1 THz across the saddle)", "rev-vdW-DF2": "1.2e-4, 3.1e-1, 2.4e3, 3.4e5", "r²SCAN+rVV10": "4.2e-5, 1.3e-1, 1.3e3, 2.1e5", "RPBE": "8.2e-2, 5.7e1, 9.7e4, 6.1e6", "fastest_over_slowest": "2.0e3, 4.3e2, 76, 29"}, "hopping, in any other direction": {"prefactor": "6.1e12, 6.1e12, 6.0e12, 6.0e12 (from vibrations of 3.2, 3.8 and 3.9 THz at the site, and 1.7 and 4.7 THz across the saddle)", "rev-vdW-DF2": "8.0e-6, 3.1e-2, 3.9e2, 7.2e4", "r²SCAN+rVV10": "3.8e-6, 1.7e-2, 2.5e2, 5.2e4", "RPBE": "1.7e-3, 2.2e0, 8.1e3, 7.7e5", "fastest_over_slowest": "4.3e2, 1.3e2, 32, 15"}}, "routes_in_rev-vdW-DF2": {"barrier for hopping, in the easiest direction": "On the corrected potential the route has 1 move, of 4.2 Å, and advances by (3.0, 3.0) Å.", "barrier for hopping, in any other direction": "On the corrected potential the route has 1 move, of 4.2 Å, and advances by (3.0, -3.0) Å."}, "sites_and_saddles_in_rev-vdW-DF2": {"lowest site": {"nearest_neighbours_A": "2 Mo at 2.64, 2 Mo at 2.67", "height_over_the_clean_slab's_outermost_atom_A": 1.3, "most_displaced_atom_of_the_slab": "N, by 0.05 Å", "adatom's_Bader_charge_e": -0.29, "adatom's_Hirshfeld_moment_muB": 0.0, "change_in_the_work_function_eV": 0.11, "atoms_around_the_adatom_A": "Cu 0.00 0.00 0.00; Mo 1.50 -1.50 -1.57; Mo -1.50 1.50 -1.57; Mo -1.49 -1.49 -1.64; Mo 1.49 1.49 -1.64; N 3.04 0.00 -1.34; N 0.00 -3.04 -1.34; N -0.01 3.04 -1.34; N -3.04 0.01 -1.34; Mo 0.00 0.00 -3.36; N 1.50 -1.50 -3.58; N -1.50 1.50 -3.58"}, "saddle of the hop in the easiest direction": {"energy_over_the_lowest_site_eV": 1.003, "nearest_neighbours_A": "1 Mo at 2.42", "height_over_the_clean_slab's_outermost_atom_A": 2.06, "most_displaced_atom_of_the_slab": "N, by 0.10 Å", "adatom's_Bader_charge_e": -0.18, "adatom's_Hirshfeld_moment_muB": 0.0, "change_in_the_work_function_eV": 0.02, "adatom's_rough_share_of_the_motion_along_the_path": 0.99, "atoms_around_the_adatom_A": "Cu 0.00 0.00 0.00; Mo -0.02 0.02 -2.42; N 1.51 -1.51 -2.15; N -1.55 1.55 -2.14; Mo 2.98 0.03 -2.35; Mo -0.03 -2.98 -2.35; Mo -3.02 0.01 -2.35; Mo -0.01 3.02 -2.35"}, "saddle of the hop in another direction": {"energy_over_the_lowest_site_eV": 1.058, "nearest_neighbours_A": "1 N at 2.06, 1 Mo at 2.56, 2 Mo at 3.02", "height_over_the_clean_slab's_outermost_atom_A": 1.73, "most_displaced_atom_of_the_slab": "N, by 0.24 Å", "adatom's_Bader_charge_e": -0.07, "adatom's_Hirshfeld_moment_muB": 0.0, "change_in_the_work_function_eV": 0.17, "adatom's_rough_share_of_the_motion_along_the_path": 0.97, "atoms_around_the_adatom_A": "Cu 0.00 0.00 0.00; N -0.45 -0.44 -1.97; Mo 1.14 1.14 -1.99; Mo 1.08 -1.90 -2.09; Mo -1.90 1.08 -2.09; Mo -1.97 -1.97 -2.02; N 2.61 2.61 -1.71; Mo -0.42 -0.42 -4.04"}}, "in_the_other_searches": {"RPBE": {"lowest site": {"nearest_neighbours_A": "2 Mo at 2.69, 2 Mo at 2.72", "size_of_the_adatom's_moment_muB": 0.0}, "saddle of the easiest hop": {"nearest_neighbours_A": "1 Mo at 2.47", "size_of_the_adatom's_moment_muB": 0.0}}}, "clean_surface": {"work_function_eV": {"rev-vdW-DF2": 4.14, "r²SCAN+rVV10": 3.77, "RPBE": 3.64}, "top_layer's_d_band_centre_from_the_Fermi_level_eV": {"rev-vdW-DF2": {"Mo": -0.27}}, "largest_Hirshfeld_moment_of_an_atom_muB": {"rev-vdW-DF2": 0.0, "r²SCAN+rVV10": 0.51, "RPBE": 0.0}}, "free_atom": {"moment_muB": {"rev-vdW-DF2": 1.0, "r²SCAN+rVV10": 1.0, "RPBE": 1.0}}, "notes_on_the_results": {"doubts": ["The clean slab is magnetic in r²SCAN+rVV10 (up to 0.51 μB on an atom), but not in rev-vdW-DF2 and RPBE. That magnetism may be an error of the functional, which its values then carry."]}, "run_times": ["r²SCAN+rVV10 relaxation of a clean slab (96 atoms): 3,805 s on 16 vCPUs (AMD EPYC).", "rev-vdW-DF2 relaxation of a clean slab, 2 runs (96 atoms): 217 to 707 s each on 16 vCPUs (AMD EPYC).", "search for sites and paths on the learned potential PET-MAD-S v1.6.0 (97 atoms): 121 s on 8 vCPUs (Intel Xeon).", "rev-vdW-DF2 single points that steer the search in the DFT code, 4 runs (97 atoms): 106 to 490 s each on 16 vCPUs (AMD EPYC, Intel Xeon).", "search for sites and paths on the learned potential PET-OMAD-S v1.0.0, corrected to the DFT points so far, 9 runs (97 atoms): 90 to 217 s each on 8 vCPUs (AMD EPYC, Intel Xeon).", "rev-vdW-DF2 points that settle a minimum, and its search for lower states, in the DFT code (97 atoms): 1,033 s on 16 vCPUs (Intel Xeon).", "rev-vdW-DF2 points that settle a saddle, and its search for lower states, in the DFT code, 4 runs (97 atoms): 626 to 1,237 s each on 16 vCPUs (AMD EPYC, Intel Xeon).", "rev-vdW-DF2 single point of a clean slab, with the search for lower states, in the DFT code (96 atoms): 525 s on 16 vCPUs (AMD EPYC).", "rev-vdW-DF2 states of a free atom in the DFT code (1 atoms): 20 s on 8 vCPUs (AMD EPYC).", "rev-vdW-DF2 single points for the adatom's vibrations in the DFT code, 3 runs (97 atoms): 260 to 331 s each on 16 vCPUs (AMD EPYC).", "r²SCAN+rVV10 single point of a clean slab, with the search for lower states, in the DFT code (96 atoms): 1,159 s on 16 vCPUs (AMD EPYC).", "r²SCAN+rVV10 states of a free atom in the DFT code (1 atoms): 30 s on 8 vCPUs (AMD EPYC).", "r²SCAN+rVV10 points that settle a minimum, and its search for lower states, in the DFT code (97 atoms): 1,993 s on 32 vCPUs (Intel Xeon).", "r²SCAN+rVV10 points that settle a saddle, and its search for lower states, in the DFT code, 2 runs (97 atoms): 936 to 1,258 s each on 32 vCPUs (AMD EPYC).", "RPBE relaxation of a clean slab, 2 runs (96 atoms): 234 to 774 s each on 16 vCPUs (AMD EPYC).", "RPBE single point of a clean slab, with the search for lower states, in the DFT code (96 atoms): 645 s on 16 vCPUs (AMD EPYC).", "RPBE states of a free atom in the DFT code (1 atoms): 12 s on 8 vCPUs (AMD EPYC).", "RPBE points that settle a minimum, and its search for lower states, in the DFT code (97 atoms): 854 s on 16 vCPUs (Intel Xeon).", "RPBE points that settle a saddle, and its search for lower states, in the DFT code, 4 runs (97 atoms): 357 to 2,202 s each on 16 vCPUs (AMD EPYC, Intel Xeon).", "RPBE single points that steer the search in the DFT code, 2 runs (97 atoms): 767 to 931 s each on 16 vCPUs (Intel Xeon)."]}